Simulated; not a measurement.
{"film": "hydrogenated amorphous silicon, with 10% H", "gas": "H₂", "bond": "Si–H", "reaction": "Si–H + H₂ → Si–H + H₂, an exchange, whose energy is zero unless the film ends in another form", "method": "Plane-wave PAW DFT in VASP 6.6.1, at Γ, in fixed periodic cells with one molecule and no spin. The learned potential PET-MAD, with D3(BJ), proposed paths from each bond's roomiest sides, chose the bonds that DFT repeats, and chose the optimiser's steps. r²SCAN+rVV10 converged every minimum and saddle on its own forces at 400 eV, and relaxed down both sides of each saddle. Vibrations, and the energies that an outcome or a doubt quotes, are also at those settings. The other energies are single points at those structures, at 600 eV and with harder PAW datasets for most non-metals, in r²SCAN+rVV10, r²SCAN, rev-vdW-DF2 and PBE0-D3(BJ), of which the last three may prefer other structures. The top and the products were also tried as a triplet and with opposed spins, in r²SCAN+rVV10.", "cells": "The film is modelled by 6 periodic cells, with no surface, which were chosen from 20 for a low energy, a wide gap and few dangling bonds. First learned NEP potentials quenched them from the melt at a median of about 20 K/ps and a chosen density, with springs against gas molecules, and the learned PET-MAD-S 1.6 annealed those. r²SCAN, in an earlier build of our DFT code, then aged each by keeping whichever of over 100 local disturbances lowered it, and r²SCAN+rVV10 relaxed it to zero stress. This record uses 3 of them, with their atoms relaxed again in VASP.", "atoms_in_a_cell": {"H": 12, "Si": 108}, "check_against_measurements": "These reactions missed our check against the literature, which is thin, and covers only H₂O and H₂ at Si–O, Ge–O, Si–Si and Si–N. With zero-point energies, r²SCAN+rVV10's lowest energies of reaction were 0.5 to 1.6 eV under four measured enthalpies, in silica, a sodium silicate and amorphous silicon, with one sign right. That mean error of 1.1 eV, or 530% of their size, misses both our first mark of 35% and the looser 0.3 eV that replaced it. Looking afterwards, we found each measured value between our lowest and typical ones, so these quickly made cells' most strained bonds are probably weaker than those that such measurements see. Only two of three measured orders were right, as H₂ came out harder to free from silicon than from its nitride. Two barriers met their mark of 25% on average, which says little: H₂'s release from silicon was 36% too high, and SiO₂'s typical barrier for H₂O matched a value that a model only extrapolates from the growth of cracks.", "known_errors": "In 14 such reactions of small molecules, all four functionals put the top too low against CCSD(T), by 0.16 to 0.23 eV on average (12 to 18%). So their agreement doesn't bound the error, and a rate may be 10³ to 10⁴ times too high at 25 °C, though tunnelling would raise the true one. Their energies of reaction were 0.03 to 0.05 eV off (4 to 8%). At 26 bonds in films, none of them a sulphide or selenide, our second DFT code agreed in r²SCAN+rVV10 to about 0.01 eV (1 to 2%). So did a 2×2×2 mesh, but for In₂O₃ and silicon's Si–Si, where it was 0.05 to 0.08 eV higher (3 to 13%). The search can miss the molecule's lowest pose near a bond, which leaves a barrier too low. The rest is by the learned potential. In a cell twice as wide, tops moved by 0.05 eV on average (3%) and products by 0.08 eV (13%), mostly down. The choice of random bonds leaves a typical value unsure by about 0.2 eV (11% of a top, and 27% of an energy of reaction), and a lowest value depends on these cells' few most strained bonds. In eight cases of silicon's compounds with no metal, a search with twice the effort moved no lowest or median top or energy of reaction by over 0.07 eV (7% of their mean size).", "definitions": "The molecule H–Y splits across one of the film's bonds M–X, to give M–Y and X–H. Here M is Si, X is H, and Y is the molecule's other H. Energies over the free gas include the strain of making room in a cell of fixed volume, which a surface would spare, and which can outweigh the bonds' own energies in a dense film or for a large molecule. The molecule reacts alone, inside the film. A second molecule, a surface, a charge or a radical can lower the barrier greatly. Other reactions, as where H goes to an atom that isn't bonded to M, weren't searched, and may be easier or end lower. These products too may lie lower once they have moved further apart. The top is the path's highest saddle, and the barrier counts from the lowest minimum found before it, which is usually the intact molecule near the bond or bound to M. Its way through the film to that minimum isn't included, and may be the slower step. The potential also proposed other forms of the molecule and of the products near the path's two ends, and the ways between those and the path weren't followed. The energy of reaction is that of the products' lowest form found, with the molecule that leaves taken to the gas. Where the film relaxed lower once the gas was taken away, energies count from that. Rates are for one bond, by harmonic transition-state theory, with no tunnelling or back reaction. Only the molecule, M, X and X's own H vibrate, none more softly than 60 cm⁻¹. A prefactor goes with the barrier as given, and so holds the zero-point term. The rate at 1 bar is the rate once there times the chance that a molecule is there, in equilibrium with an ideal gas, and free energies have each gas at 1 bar. The film needn't last at these temperatures.", "search": "The cells have 36 such bonds. The potential searched 24 at random, and 12 more whose tops or products were their cell's lowest in a quicker look at the rest. At the random ones it found a saddle at 24. Those counts aren't DFT's. At each bond with a barrier the potential then tried eight more poses of the intact molecule, and any in which the film had moved far or settled was passed over. DFT relaxed the lowest if it looked likely to add at least 0.08 eV and a tenth to the barrier, beyond any lasting change of the film at the path's start. ", "summary_eV": {"the lowest top over the free gas": {"r²SCAN+rVV10": 1.89, "r²SCAN": 2.0, "rev-vdW-DF2": 1.78, "PBE0-D3(BJ)": 1.86, "note": "The path's stretches weren't all joined by saddles' own descents, so it may have a further hump."}, "the barrier at the bond with the lowest top": {"r²SCAN+rVV10": 2.02, "r²SCAN": 2.04, "rev-vdW-DF2": 1.94, "PBE0-D3(BJ)": 2.03, "note": "The path's stretches weren't all joined by saddles' own descents, so it may have a further hump."}, "the lowest energy of reaction": {"r²SCAN+rVV10": 0.0, "r²SCAN": 0.0, "rev-vdW-DF2": 0.0, "PBE0-D3(BJ)": 0.0, "note": "This is an exchange, so its energy is only that of the film's ending in another form."}, "a typical top over the free gas": {"r²SCAN+rVV10": 2.45, "r²SCAN": 2.56, "rev-vdW-DF2": 2.39, "PBE0-D3(BJ)": 2.41, "note": "It's over 3 bonds."}, "a typical barrier": {"r²SCAN+rVV10": 2.29, "r²SCAN": 2.3, "rev-vdW-DF2": 2.21, "PBE0-D3(BJ)": 2.36, "note": "It's over 3 bonds."}, "a typical energy of reaction": {"r²SCAN+rVV10": 0.0, "r²SCAN": 0.0, "rev-vdW-DF2": 0.0, "PBE0-D3(BJ)": 0.0, "note": "It's over 3 bonds. This is an exchange, so its energy is only that of the film's ending in another form."}}, "methods_agree_on": {"the order of the bonds' tops": true, "the order of their energies of reaction": true}, "bonds": [{"cell": 1, "atoms_M_and_X": [38, 9], "chosen_for": "being typical", "outcome": "The path has one saddle.", "over_the_free_gas_and_the_bare_film_eV": {"before the top": {"r²SCAN+rVV10": 0.13, "r²SCAN": 0.23, "rev-vdW-DF2": 0.16, "PBE0-D3(BJ)": 0.04}, "top": {"r²SCAN+rVV10": 2.47, "r²SCAN": 2.57, "rev-vdW-DF2": 2.39, "PBE0-D3(BJ)": 2.41}, "products": {"r²SCAN+rVV10": 0.0, "r²SCAN": 0.0, "rev-vdW-DF2": 0.0, "PBE0-D3(BJ)": 0.0}}, "barrier_eV": {"r²SCAN+rVV10": 2.33, "r²SCAN": 2.35, "rev-vdW-DF2": 2.23, "PBE0-D3(BJ)": 2.37}, "r²SCAN+rVV10": {"zero-point_energies_to_add_eV": {"before the top": 0.09, "top": 0.05, "products": 0.0}, "top's_imaginary_wavenumber_with_the_rest_of_the_film_held_per_cm": 1278, "bare_film": {"M's_neighbours_Å": "H 1.50, Si 2.38, Si 2.39, Si 2.41", "X's_neighbours_Å": "Si 1.50", "distances_Å": {"M–X": 1.5}, "Bader_charges": {"M": 0.58, "X": -0.64}, "gap_at_Γ_eV": {"r²SCAN+rVV10": 1.17, "PBE0-D3(BJ)": 2.23}}, "before the top": {"distances_Å": {"M–X": 1.5, "M–Y": 3.42, "Y–H": 0.75, "X–H": 2.15}, "Bader_charges": {"M": 0.6, "X": -0.64, "Y": 0.0, "H": -0.03}, "Y's_neighbours_Å": "H 0.75", "gap_at_Γ_eV": {"r²SCAN+rVV10": 1.17, "PBE0-D3(BJ)": 2.23}}, "top": {"distances_Å": {"M–X": 1.74, "M–Y": 1.74, "Y–H": 1.22, "X–H": 0.94}, "Bader_charges": {"M": 0.66, "X": -0.32, "Y": -0.48, "H": 0.05}, "other_bonds_changed": {"made": {"Si(M)–H(H)": 1}}, "gap_at_Γ_eV": {"r²SCAN+rVV10": 1.13, "PBE0-D3(BJ)": 2.18}}, "products": {"distances_Å": {"M–Y": 1.5}, "Bader_charges": {"M": 0.61, "Y": -0.64}, "Y's_neighbours_Å": "Si 1.50", "gap_at_Γ_eV": {"r²SCAN+rVV10": 1.17, "PBE0-D3(BJ)": 2.23}}, "atoms_about_M_at_the_top_Å": "Si(M) 0.00 0.00 0.00; H(H) 1.05 -0.74 1.07; H(Y) 1.40 0.43 0.93; H(X) 0.48 -1.45 0.83; Si 1.71 -0.05 -1.63; Si -1.19 1.85 1.00; Si -2.19 -1.24 -0.46; H -0.31 0.14 3.49; Si 2.99 1.76 -0.82; Si -1.26 -2.74 2.33; Si 0.08 -1.30 3.60; H 1.53 -1.40 3.25; Si 0.10 -4.22 1.03; H 3.23 2.38 2.17", "rates": {"25 °C": {"log10_prefactor_per_s": 13.0, "log10_rate_once_there_per_s": -26.4, "log10_rate_at_1_bar_per_s": -34.8, "its_range_over_the_methods": [-36.6, -33.5], "free_energy_of_reaction_eV": 0.0}, "400 °C": {"log10_prefactor_per_s": 12.3, "log10_rate_once_there_per_s": -5.1, "log10_rate_at_1_bar_per_s": -11.6, "its_range_over_the_methods": [-12.4, -11.0], "free_energy_of_reaction_eV": 0.0}, "900 °C": {"log10_prefactor_per_s": 12.0, "log10_rate_once_there_per_s": 2.0, "log10_rate_at_1_bar_per_s": -3.7, "its_range_over_the_methods": [-4.1, -3.3], "free_energy_of_reaction_eV": 0.0}}}}, {"cell": 1, "atoms_M_and_X": [89, 3], "chosen_for": "being typical", "outcome": "The path has one saddle.", "over_the_free_gas_and_the_bare_film_eV": {"before the top": {"r²SCAN+rVV10": 0.13, "r²SCAN": 0.23, "rev-vdW-DF2": 0.16, "PBE0-D3(BJ)": 0.04}, "top": {"r²SCAN+rVV10": 2.38, "r²SCAN": 2.49, "rev-vdW-DF2": 2.34, "PBE0-D3(BJ)": 2.35}, "products": {"r²SCAN+rVV10": 0.0, "r²SCAN": 0.0, "rev-vdW-DF2": 0.0, "PBE0-D3(BJ)": 0.0}}, "barrier_eV": {"r²SCAN+rVV10": 2.25, "r²SCAN": 2.26, "rev-vdW-DF2": 2.19, "PBE0-D3(BJ)": 2.31}, "r²SCAN+rVV10": {"zero-point_energies_to_add_eV": {"before the top": 0.09, "top": 0.04, "products": 0.0}, "top's_imaginary_wavenumber_with_the_rest_of_the_film_held_per_cm": 1421, "bare_film": {"M's_neighbours_Å": "H 1.50, Si 2.33, Si 2.35, Si 2.48", "X's_neighbours_Å": "Si 1.50", "distances_Å": {"M–X": 1.5}, "Bader_charges": {"M": 0.65, "X": -0.62}, "gap_at_Γ_eV": {"r²SCAN+rVV10": 1.17, "PBE0-D3(BJ)": 2.23}}, "before the top": {"distances_Å": {"M–X": 1.5, "M–Y": 3.02, "Y–H": 0.75, "X–H": 2.12}, "Bader_charges": {"M": 0.61, "X": -0.62, "Y": -0.03, "H": 0.0}, "Y's_neighbours_Å": "H 0.75", "gap_at_Γ_eV": {"r²SCAN+rVV10": 1.17, "PBE0-D3(BJ)": 2.23}}, "top": {"distances_Å": {"M–X": 1.74, "M–Y": 1.77, "Y–H": 1.21, "X–H": 0.95}, "Bader_charges": {"M": 0.71, "X": -0.31, "Y": -0.46, "H": 0.07}, "other_bonds_changed": {"made": {"Si(M)–H(H)": 1}}, "gap_at_Γ_eV": {"r²SCAN+rVV10": 1.0, "PBE0-D3(BJ)": 2.07}}, "products": {"distances_Å": {"M–Y": 1.5}, "Bader_charges": {"M": 0.61, "Y": -0.62}, "Y's_neighbours_Å": "Si 1.50", "gap_at_Γ_eV": {"r²SCAN+rVV10": 1.17, "PBE0-D3(BJ)": 2.23}}, "atoms_about_M_at_the_top_Å": "Si(M) 0.00 0.00 0.00; H(H) -1.32 0.48 0.91; H(X) -0.68 1.16 1.10; H(Y) -1.67 -0.52 0.32; Si 0.39 -1.95 1.24; Si 2.03 1.30 0.27; Si -1.13 0.29 -2.17; H -0.41 3.22 1.83; H -1.61 -0.60 3.39; H -3.11 1.81 1.68; H -3.63 -2.45 -0.28", "rates": {"25 °C": {"log10_prefactor_per_s": 13.1, "log10_rate_once_there_per_s": -24.9, "log10_rate_at_1_bar_per_s": -33.3, "its_range_over_the_methods": [-35.1, -32.6], "free_energy_of_reaction_eV": 0.0}, "400 °C": {"log10_prefactor_per_s": 12.4, "log10_rate_once_there_per_s": -4.5, "log10_rate_at_1_bar_per_s": -10.9, "its_range_over_the_methods": [-11.7, -10.6], "free_energy_of_reaction_eV": 0.0}, "900 °C": {"log10_prefactor_per_s": 12.0, "log10_rate_once_there_per_s": 2.4, "log10_rate_at_1_bar_per_s": -3.2, "its_range_over_the_methods": [-3.7, -3.1], "free_energy_of_reaction_eV": 0.0}}}}, {"cell": 2, "atoms_M_and_X": [87, 10], "chosen_for": "a low top", "outcome": "The path has 2 saddles. The barrier counts from another minimum of the molecule's, which lies 1.26 eV under the path's start. That minimum was found close by in another search, which may not be among these runs.", "over_the_free_gas_and_the_bare_film_eV": {"before the top": {"r²SCAN+rVV10": 0.01, "r²SCAN": 0.12, "rev-vdW-DF2": -0.01, "PBE0-D3(BJ)": -0.09}, "top": {"r²SCAN+rVV10": 1.98, "r²SCAN": 2.07, "rev-vdW-DF2": 1.92, "PBE0-D3(BJ)": 1.91}, "products": {"r²SCAN+rVV10": 0.0, "r²SCAN": 0.0, "rev-vdW-DF2": 0.0, "PBE0-D3(BJ)": 0.0}}, "barrier_eV": {"r²SCAN+rVV10": 1.97, "r²SCAN": 1.96, "rev-vdW-DF2": 1.93, "PBE0-D3(BJ)": 1.99}, "r²SCAN+rVV10": {"zero-point_energies_to_add_eV": {"before the top": 0.07, "top": 0.05, "products": 0.0}, "top's_imaginary_wavenumber_with_the_rest_of_the_film_held_per_cm": 537, "each_step's_start,_saddle_and_end_over_the_path's_start,_at_the_search's_settings,_eV": [[0.0, 0.71, 0.54], [0.43, 0.54, -0.73]], "bare_film": {"M's_neighbours_Å": "H 1.50, Si 2.31, Si 2.33, Si 2.36", "X's_neighbours_Å": "Si 1.50", "distances_Å": {"M–X": 1.5}, "Bader_charges": {"M": 0.58, "X": -0.62}, "gap_at_Γ_eV": {"r²SCAN+rVV10": 1.36, "PBE0-D3(BJ)": 2.44}}, "before the top": {"distances_Å": {"M–X": 1.5, "M–Y": 5.83, "Y–H": 0.75, "X–H": 4.98}, "Bader_charges": {"M": 0.57, "X": -0.62, "Y": -0.03, "H": -0.02}, "Y's_neighbours_Å": "H 0.75", "gap_at_Γ_eV": {"r²SCAN+rVV10": 1.37, "PBE0-D3(BJ)": 2.45}}, "top": {"distances_Å": {"M–X": 1.73, "M–Y": 3.11, "Y–H": 1.41, "X–H": 0.87}, "Bader_charges": {"M": -0.21, "X": -0.29, "Y": -0.61, "H": 0.13}, "other_bonds_changed": {"made": {"Si–H(Y)": 1}}, "gap_at_Γ_eV": {"r²SCAN+rVV10": 0.94, "PBE0-D3(BJ)": 1.93}}, "products": {"distances_Å": {"M–Y": 1.5}, "Bader_charges": {"M": 0.51, "Y": -0.62}, "Y's_neighbours_Å": "Si 1.50", "gap_at_Γ_eV": {"r²SCAN+rVV10": 1.36, "PBE0-D3(BJ)": 2.44}}, "atoms_about_M_at_the_top_Å": "Si(M) 0.00 0.00 0.00; H(X) -0.76 0.24 -1.54; H(H) -0.19 -0.31 -1.92; Si 1.41 -1.80 -0.28; Si -1.86 -0.69 1.22; Si 0.84 2.20 0.13; H(Y) 0.36 -1.21 -2.84; Si 0.26 -3.46 -1.50; H -3.20 1.33 -1.74; Si 1.06 -0.34 -3.90; Si -0.98 2.72 -3.18; Si -1.73 -2.92 -2.78; Si -1.20 0.67 -4.26", "rates": {"25 °C": {"log10_prefactor_per_s": 12.4, "log10_rate_once_there_per_s": -20.9, "log10_rate_at_1_bar_per_s": -26.5, "its_range_over_the_methods": [-28.2, -25.3], "free_energy_of_reaction_eV": 0.0}, "400 °C": {"log10_prefactor_per_s": 11.8, "log10_rate_once_there_per_s": -2.9, "log10_rate_at_1_bar_per_s": -7.9, "its_range_over_the_methods": [-8.7, -7.4], "free_energy_of_reaction_eV": 0.0}, "900 °C": {"log10_prefactor_per_s": 11.6, "log10_rate_once_there_per_s": 3.1, "log10_rate_at_1_bar_per_s": -1.5, "its_range_over_the_methods": [-1.9, -1.2], "free_energy_of_reaction_eV": 0.0}}}, "doubts": ["Some of these results are doubtful; see the notes after them."], "notes_on_the_results": {"doubts": ["The path's stretches weren't all joined by saddles' own descents, so it may have a further hump."]}}, {"cell": 3, "atoms_M_and_X": [52, 7], "chosen_for": "being typical", "outcome": "The path has one saddle.", "over_the_free_gas_and_the_bare_film_eV": {"before the top": {"r²SCAN+rVV10": 0.22, "r²SCAN": 0.32, "rev-vdW-DF2": 0.23, "PBE0-D3(BJ)": 0.09}, "top": {"r²SCAN+rVV10": 2.5, "r²SCAN": 2.61, "rev-vdW-DF2": 2.43, "PBE0-D3(BJ)": 2.48}, "products": {"r²SCAN+rVV10": 0.0, "r²SCAN": 0.0, "rev-vdW-DF2": 0.0, "PBE0-D3(BJ)": 0.0}}, "barrier_eV": {"r²SCAN+rVV10": 2.28, "r²SCAN": 2.3, "rev-vdW-DF2": 2.2, "PBE0-D3(BJ)": 2.39}, "r²SCAN+rVV10": {"zero-point_energies_to_add_eV": {"before the top": 0.1, "top": 0.04, "products": 0.0}, "top's_imaginary_wavenumber_with_the_rest_of_the_film_held_per_cm": 1573, "bare_film": {"M's_neighbours_Å": "H 1.49, Si 2.30, Si 2.31, Si 2.31", "X's_neighbours_Å": "Si 1.49", "distances_Å": {"M–X": 1.49}, "Bader_charges": {"M": 0.79, "X": -0.62}, "gap_at_Γ_eV": {"r²SCAN+rVV10": 1.25, "PBE0-D3(BJ)": 2.33}}, "before the top": {"distances_Å": {"M–X": 1.49, "M–Y": 3.31, "Y–H": 0.75, "X–H": 2.04}, "Bader_charges": {"M": 0.72, "X": -0.62, "Y": -0.04, "H": 0.0}, "Y's_neighbours_Å": "H 0.75", "gap_at_Γ_eV": {"r²SCAN+rVV10": 1.28, "PBE0-D3(BJ)": 2.35}}, "top": {"distances_Å": {"M–X": 1.72, "M–Y": 1.79, "Y–H": 1.12, "X–H": 1.01}, "Bader_charges": {"M": 0.8, "X": -0.37, "Y": -0.44, "H": 0.07}, "other_bonds_changed": {"made": {"Si(M)–H(H)": 1}}, "gap_at_Γ_eV": {"r²SCAN+rVV10": 1.21, "PBE0-D3(BJ)": 2.28}}, "products": {"distances_Å": {"M–Y": 1.49}, "Bader_charges": {"M": 0.77, "Y": -0.62}, "Y's_neighbours_Å": "Si 1.49", "gap_at_Γ_eV": {"r²SCAN+rVV10": 1.25, "PBE0-D3(BJ)": 2.33}}, "atoms_about_M_at_the_top_Å": "Si(M) 0.00 0.00 0.00; H(H) 1.11 0.81 0.92; H(X) 1.61 0.62 0.06; H(Y) 0.22 0.76 1.60; Si -2.25 0.14 0.51; Si 0.86 -2.14 0.34; Si 0.31 -0.06 -2.34; H 0.19 2.48 -0.54; H 1.78 -0.29 -2.49; H 2.05 2.52 0.91; H 3.46 -0.53 -0.20; Si 1.86 -0.15 3.77; Si 1.35 2.23 3.91", "rates": {"25 °C": {"log10_prefactor_per_s": 13.4, "log10_rate_once_there_per_s": -25.2, "log10_rate_at_1_bar_per_s": -35.3, "its_range_over_the_methods": [-37.1, -34.1], "free_energy_of_reaction_eV": 0.0}, "400 °C": {"log10_prefactor_per_s": 12.6, "log10_rate_once_there_per_s": -4.5, "log10_rate_at_1_bar_per_s": -11.8, "its_range_over_the_methods": [-12.6, -11.3], "free_energy_of_reaction_eV": 0.0}, "900 °C": {"log10_prefactor_per_s": 12.3, "log10_rate_once_there_per_s": 2.5, "log10_rate_at_1_bar_per_s": -3.8, "its_range_over_the_methods": [-4.3, -3.5], "free_energy_of_reaction_eV": 0.0}}}}, {"cell": 3, "atoms_M_and_X": [81, 2], "chosen_for": "a low top", "outcome": "The path has 2 saddles. With the rest of the film held, the reacting atoms have no unstable vibration at the top, so their softest stands in for it, and any rate is rougher.", "over_the_free_gas_and_the_bare_film_eV": {"before the top": {"r²SCAN+rVV10": -0.13, "r²SCAN": -0.04, "rev-vdW-DF2": -0.17, "PBE0-D3(BJ)": -0.16}, "top": {"r²SCAN+rVV10": 1.89, "r²SCAN": 2.0, "rev-vdW-DF2": 1.78, "PBE0-D3(BJ)": 1.86}, "products": {"r²SCAN+rVV10": 0.0, "r²SCAN": 0.0, "rev-vdW-DF2": 0.0, "PBE0-D3(BJ)": 0.0}}, "barrier_eV": {"r²SCAN+rVV10": 2.02, "r²SCAN": 2.04, "rev-vdW-DF2": 1.94, "PBE0-D3(BJ)": 2.03}, "r²SCAN+rVV10": {"zero-point_energies_to_add_eV": {"before the top": 0.03, "top": 0.09, "products": 0.0}, "each_step's_start,_saddle_and_end_over_the_path's_start,_at_the_search's_settings,_eV": [[0.0, 2.02, 1.64], [1.63, 2.0, 1.02]], "bare_film": {"M's_neighbours_Å": "H 1.49, H 1.49, Si 2.30, Si 2.30", "X's_neighbours_Å": "Si 1.49", "distances_Å": {"M–X": 1.49}, "Bader_charges": {"M": 1.36, "X": -0.65}, "gap_at_Γ_eV": {"r²SCAN+rVV10": 1.25, "PBE0-D3(BJ)": 2.33}}, "before the top": {"distances_Å": {"M–X": 1.49, "M–Y": 5.28, "Y–H": 0.75, "X–H": 4.99}, "Bader_charges": {"M": 1.41, "X": -0.65, "Y": -0.02, "H": 0.0}, "Y's_neighbours_Å": "H 0.75", "gap_at_Γ_eV": {"r²SCAN+rVV10": 1.25, "PBE0-D3(BJ)": 2.33}}, "top": {"distances_Å": {"M–X": 1.77, "M–Y": 2.66, "Y–H": 1.41, "X–H": 0.83}, "Bader_charges": {"M": 0.4, "X": -0.23, "Y": -0.64, "H": 0.1}, "other_bonds_changed": {"made": {"Si–H(Y)": 1}}, "gap_at_Γ_eV": {"r²SCAN+rVV10": 0.81, "PBE0-D3(BJ)": 1.8}}, "products": {"distances_Å": {"M–Y": 1.49}, "Bader_charges": {"M": 1.45, "Y": -0.65}, "Y's_neighbours_Å": "Si 1.49", "gap_at_Γ_eV": {"r²SCAN+rVV10": 1.25, "PBE0-D3(BJ)": 2.33}}, "atoms_about_M_at_the_top_Å": "Si(M) 0.00 0.00 0.00; H 0.10 0.97 -1.12; H(X) 1.68 -0.57 -0.11; H(H) 1.91 0.17 0.18; Si -0.98 -1.90 -0.65; Si -0.37 0.81 2.10; H(Y) 2.11 1.50 0.62; H 1.08 -2.05 1.39; H -1.60 2.46 -0.10; H 2.24 1.47 -1.54; H 0.01 2.25 2.19; H 0.22 3.08 -1.07; Si 2.15 -3.10 1.25; Si 3.58 1.86 0.87; Si 4.80 -0.14 0.21", "rates": {"25 °C": {"log10_prefactor_per_s": 9.6, "log10_rate_once_there_per_s": -24.6, "log10_rate_at_1_bar_per_s": -25.9, "its_range_over_the_methods": [-27.8, -24.0], "free_energy_of_reaction_eV": 0.0}, "400 °C": {"log10_prefactor_per_s": 9.4, "log10_rate_once_there_per_s": -5.7, "log10_rate_at_1_bar_per_s": -7.7, "its_range_over_the_methods": [-8.6, -6.9], "free_energy_of_reaction_eV": 0.0}, "900 °C": {"log10_prefactor_per_s": 9.3, "log10_rate_once_there_per_s": 0.6, "log10_rate_at_1_bar_per_s": -1.5, "its_range_over_the_methods": [-2.0, -1.0], "free_energy_of_reaction_eV": 0.0}}}, "doubts": ["Some of these results are doubtful; see the notes after them."], "notes_on_the_results": {"doubts": ["The path's stretches weren't all joined by saddles' own descents, so it may have a further hump."]}}, {"cell": 3, "atoms_M_and_X": [89, 3], "chosen_for": "low products", "outcome": "The path has one saddle.", "over_the_free_gas_and_the_bare_film_eV": {"before the top": {"r²SCAN+rVV10": -0.13, "r²SCAN": -0.03, "rev-vdW-DF2": -0.15, "PBE0-D3(BJ)": -0.16}, "top": {"r²SCAN+rVV10": 2.44, "r²SCAN": 2.53, "rev-vdW-DF2": 2.38, "PBE0-D3(BJ)": 2.37}, "products": {"r²SCAN+rVV10": 0.0, "r²SCAN": 0.0, "rev-vdW-DF2": 0.0, "PBE0-D3(BJ)": 0.0}}, "barrier_eV": {"r²SCAN+rVV10": 2.56, "r²SCAN": 2.56, "rev-vdW-DF2": 2.53, "PBE0-D3(BJ)": 2.53}, "r²SCAN+rVV10": {"zero-point_energies_to_add_eV": {"before the top": 0.03, "top": 0.03, "products": 0.0}, "top's_imaginary_wavenumber_with_the_rest_of_the_film_held_per_cm": 1420, "film_relaxed_lower_by_eV": 1.05, "bare_film": {"M's_neighbours_Å": "H 1.50, Si 2.35, Si 2.45, Si 2.48", "X's_neighbours_Å": "Si 1.50", "distances_Å": {"M–X": 1.5}, "Bader_charges": {"M": 0.57, "X": -0.63}, "gap_at_Γ_eV": {"r²SCAN+rVV10": 1.26, "PBE0-D3(BJ)": 2.33}}, "before the top": {"distances_Å": {"M–X": 1.5, "M–Y": 3.86, "Y–H": 0.75, "X–H": 2.55}, "Bader_charges": {"M": 0.59, "X": -0.63, "Y": 0.0, "H": -0.01}, "Y's_neighbours_Å": "H 0.75", "gap_at_Γ_eV": {"r²SCAN+rVV10": 1.26, "PBE0-D3(BJ)": 2.34}}, "top": {"distances_Å": {"M–X": 1.74, "M–Y": 1.74, "Y–H": 0.97, "X–H": 1.17}, "Bader_charges": {"M": 0.77, "X": -0.48, "Y": -0.32, "H": 0.06}, "other_bonds_changed": {"made": {"Si(M)–H(H)": 1}}, "gap_at_Γ_eV": {"r²SCAN+rVV10": 1.14, "PBE0-D3(BJ)": 2.19}}, "products": {"distances_Å": {"M–Y": 1.5}, "Bader_charges": {"M": 0.61, "Y": -0.63}, "Y's_neighbours_Å": "Si 1.50", "gap_at_Γ_eV": {"r²SCAN+rVV10": 1.26, "PBE0-D3(BJ)": 2.34}}, "atoms_about_M_at_the_top_Å": "Si(M) 0.00 0.00 0.00; H(H) 0.34 -0.19 1.63; H(Y) -0.29 -0.91 1.46; H(X) 0.90 0.78 1.27; Si -0.95 -1.73 -1.41; Si 2.20 -0.36 -1.04; Si -1.30 2.09 0.26; Si -3.13 -0.83 1.99; H -2.52 -2.19 2.09; Si 2.76 2.61 1.17; H 1.67 3.63 1.32; H -0.66 -2.19 3.60; Si 2.24 1.64 3.34", "rates": {"25 °C": {"log10_prefactor_per_s": 10.9, "log10_rate_once_there_per_s": -32.5, "log10_rate_at_1_bar_per_s": -33.9, "its_range_over_the_methods": [-35.5, -32.9], "free_energy_of_reaction_eV": 0.0}, "400 °C": {"log10_prefactor_per_s": 10.2, "log10_rate_once_there_per_s": -9.0, "log10_rate_at_1_bar_per_s": -11.1, "its_range_over_the_methods": [-11.8, -10.6], "free_energy_of_reaction_eV": 0.0}, "900 °C": {"log10_prefactor_per_s": 9.9, "log10_rate_once_there_per_s": -1.1, "log10_rate_at_1_bar_per_s": -3.3, "its_range_over_the_methods": [-3.7, -3.0], "free_energy_of_reaction_eV": 0.0}}}}], "run_times": ["r²SCAN+rVV10 relaxation of the film alone, in VASP, 3 runs (120 atoms): 260 to 339 s each on 16 vCPUs (AMD EPYC, Intel Xeon).", "a search for the reaction's paths with the learned potential PET-MAD and D3(BJ), 3 runs (122 atoms): 1,538 to 2,575 s each on 8 vCPUs (AMD EPYC).", "r²SCAN+rVV10 search for the saddle and its two sides, in VASP, with the learned potential PET-MAD choosing the steps, 6 runs (122 atoms): 1,899 to 4,468 s each on 16 vCPUs (AMD EPYC, Intel Xeon).", "r²SCAN+rVV10 relaxation of the products, in VASP, with the learned potential PET-MAD choosing the steps, 12 runs (120 atoms): 159 to 975 s each on 16 vCPUs (AMD EPYC, Intel Xeon).", "r²SCAN+rVV10 relaxation of the film once the gas is taken out, in VASP, with the learned potential PET-MAD choosing the steps, 6 runs (120 atoms): 172 to 318 s each on 16 vCPUs (AMD EPYC, Intel Xeon).", "a search for the molecule's other poses with the learned potential PET-MAD and D3(BJ), 6 runs (122 atoms): 24 to 81 s each on 4 vCPUs (AMD EPYC).", "single points in r²SCAN+rVV10, then rev-vdW-DF2, then r²SCAN, then PBE0-D3(BJ), in VASP, 23 runs (2 to 122 atoms): 162 to 3,307 s each on 16 vCPUs (AMD EPYC, Intel Xeon).", "r²SCAN+rVV10 vibrations of the reacting atoms, by finite differences, in VASP, 24 runs (120 to 122 atoms): 521 to 2,638 s each on 16 vCPUs (AMD EPYC, Intel Xeon).", "r²SCAN+rVV10 single points with no spin, opposed spins and as a triplet, in VASP, 12 runs (120 to 122 atoms): 634 to 1,434 s each on 16 vCPUs (AMD EPYC, Intel Xeon).", "r²SCAN+rVV10 relaxation and vibrations of the free gas, in VASP (2 atoms): 198 s on 16 vCPUs (AMD EPYC)."]}